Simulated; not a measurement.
{"formula": "YMnCuSi2", "space_group": "I-4m2", "property": "relaxed structure and formation energy", "method": {"name": "r²SCAN", "program": "dft", "known_error": "On magnetic metals in our tests, it missed measured formation enthalpies by 0.08 eV per atom and volumes by 2% on average. Its competing phases and elements may have used any of our builds. Put on one zero, their energies agreed within 0.13 meV per atom in nine of ten, but about one magnetic run in fifty ended in another state."}, "notes": ["A learned potential took the relaxation's first steps, and DFT finished it. No distortion of lower symmetry was looked for, except any that an order of spins or orbitals brings, so the crystal may be unstable against one.", "The hull is built from a list of measured and predicted phases of these elements, in the same method. Most of those were relaxed by a learned potential and then loosely by DFT, which in a few left the potential's cell as it was.", "In our tests the cohesive energies of 22 transition metals missed by 0.4 eV per atom on average, and a compound carries its elements' errors in proportion.", "The states at the Fermi level are averaged over about 0.1 eV.", "The formation energy is relative to hcp Y (ferromagnetic in r²SCAN, unlike the real metal; the moments lower that metal by about 40 meV per Y atom), antiferromagnetic δ-Mn (lower in r²SCAN than its usual form), fcc Cu and diamond Si.", "Our list of phases has no other structure of this formula, so none was compared.", "r²SCAN can give a metal moments that are too large, or that the real one lacks, and can choose the wrong order."], "values": {"formation_energy_eV_per_atom": -0.609, "energy_above_hull_meV_per_atom": 22, "cohesive_energy_eV_per_atom": 4.72, "band_gap_eV": 0.0, "states_at_fermi_level_per_eV_per_atom": 0.47, "unenhanced_sommerfeld_coefficient_mJ_per_K2_per_mol_of_atoms": 1.11, "density_g_per_cm3": 5.38, "volume_Å3_per_atom": 16.26, "magnetic_order": "ferromagnetic", "kind_of_order_is_decided_in_this_method": true, "net_moment_μB_per_formula_unit": 3.52, "dimensions_of_bonding": 3, "is_polar": false, "nearest_neighbours_Å": {"Si–Si": 2.38, "Cu–Si": 2.42, "Mn–Si": 2.42, "Y–Si": 3.06}, "neighbours": {"Y": "8 Si at 3.06 Å, 4 Mn at 3.24 Å and 4 Cu at 3.24 Å", "Mn": "4 Si at 2.42 Å, 4 Cu at 2.82 Å and 4 Y at 3.24 Å", "Cu": "4 Si at 2.42 Å, 4 Mn at 2.82 Å and 4 Y at 3.24 Å", "Si": "1 Si at 2.38 Å, 2 Mn at 2.42 Å, 2 Cu at 2.42 Å and 4 Y at 3.06 Å"}, "shortest_distances_of_other_pairs_Å": {"Y–Y": 3.99, "Mn–Mn": 3.99, "Cu–Cu": 3.99}, "lowest_mixture_of_other_formulas": [{"formula": "YCu2Si2", "space_group": "I4/mmm", "share_of_atoms": 0.5, "formation_energy_eV_per_atom": -0.632, "structure_is_from": "the Materials Project"}, {"formula": "YMn2Si2", "space_group": "I4/mmm", "share_of_atoms": 0.5, "formation_energy_eV_per_atom": -0.631, "structure_is_from": "the Materials Project"}], "energy_above_that_mixture_meV_per_atom": 22}, "structure": {"cell": {"a": 3.986, "c": 10.235}, "sites": [["Y", "2a", 0, 0, 0], ["Mn", "2c", 0, 0.5, 0.25], ["Cu", "2d", 0, 0.5, 0.75], ["Si", "4e", 0, 0, 0.3838]], "relaxed_in": "r²SCAN", "before_relaxation": {"source": "a calculated one from the Open Quantum Materials Database", "space_group": "I-4m2", "cell": {"a": 3.977, "c": 10.116}, "sites": [["Y", "2a", 0, 0, 0], ["Mn", "2c", 0, 0.5, 0.25], ["Cu", "2d", 0, 0.5, 0.75], ["Si", "4e", 0, 0, 0.382]]}}, "run_times": {"relaxation_and_ground_state": ["The learned potential PET-OMat, first guess at the structure, which DFT may not use (5 atoms): 7 s on 4 vCPUs (AMD EPYC).", "r²SCAN single point, 6 runs (spin-polarised): from 8 s (5 atoms, 128 k-points) to 23 s (10 atoms, 288 k-points, light settings) on 4 vCPUs, summing to 1.8 min.", "r²SCAN single point, 3 runs (spin-polarised): from 11 s (10 atoms, 288 k-points, light settings) to 28 s (10 atoms, 600 k-points) on 16 vCPUs (AMD EPYC), summing to 54 s.", "r²SCAN relaxation (5 atoms, 512 k-points, spin-polarised, 6 steps): 27 s on 4 vCPUs (AMD EPYC).", "r²SCAN relaxation (10 atoms, 240 k-points, spin-polarised, 5 steps): 15 s on 16 vCPUs (AMD EPYC).", "r²SCAN single point with band energies (5 atoms, 1,200 k-points, bands at 284 k-points, spin-polarised): 13 s on 16 vCPUs (AMD EPYC).", "Together these used 31 vCPU-minutes."]}}